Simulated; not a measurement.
{"formula": "Pd2Ag", "space_group": "I4/mmm", "property": "electric field gradients and quadrupole couplings", "method": {"name": "r²SCAN", "program": "our DFT code", "known_error": "In our tests on 74 crystals, 83 quadrupole couplings of various elements lay typically 10% from the measured ones, and within 25% four times in five, though small ones can be far off."}, "notes": ["The gradients are for atoms at rest. Vzz is the tensor's principal value of largest size. A coupling is the size of eQVzz/h, for the isotope's tabulated quadrupole moment Q (Stone, IAEA, INDC(NDS)-0833, 2021).", "The gradient at Pd is what is left of large parts that cancel. In our repeats of gradients over 0.3 × 10²¹ V/m² that passed our other checks, our DFT code's and VASP's sizes differed by over a quarter at 3 of 36 sites of Pd and 12 of 55 of Pt."], "caution": "Some of these results are doubtful; see the notes after them.", "structure": {"cell": {"a": 2.775, "c": 12.18}, "sites": [["Pd", "4e", 0, 0, 0.3306], ["Ag", "2a", 0, 0, 0]], "relaxed_in": "r²SCAN", "starting_structure": "a calculated one from the Alexandria database"}, "values": {"sites": {"Pd": {"Vzz_1e21_V_per_m2": -3.32, "asymmetry": 0.0, "Vzz_axis": "along c", "isotope": "105Pd", "quadrupole_coupling_size_MHz": 53.0, "highest_NQR_line_MHz": 15.9}, "Ag": {"Vzz_1e21_V_per_m2": -1.57, "asymmetry": 0.0}}}, "ground_state": {"method": "r²SCAN", "program": "our DFT code", "energy_above_hull_meV_per_atom": 12, "magnetic_order": "none"}, "notes_on_the_results": {"notes": ["By Löwdin's projections, Pd's d orbitals hold 9.39 electrons, and dxy + dx²−y² − (dxz + dyz)/2 − dz² is −0.10, with z along the axis of Vzz. These counts move charge from anions to cations, so they compare only between sites with like neighbours, and to about 0.03 electron. A positive imbalance makes Vzz more positive, but uneven p orbitals, which aren't counted, often outweigh it.", "At Ag, a coarser mesh of k-points may change the gradient by up to a quarter, or by 0.04 × 10²¹ V/m² where it is small."]}, "run_times": {"this_property": ["Our DFT code, r²SCAN single point with electric field gradients (3 atoms, 21,600 k-points): 13 s on 16 vCPUs (AMD EPYC).", "Our DFT code, r²SCAN single point with electric field gradients (3 atoms, 8,575 k-points): 13 s on 4 vCPUs (AMD EPYC).", "Our DFT code, r²SCAN single point (3 atoms, 4,608 k-points): 14 s on 4 vCPUs (AMD EPYC).", "Together these used 5.3 vCPU-minutes."]}}